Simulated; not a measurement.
{"formula": "Zn3B7O13Cl", "space_group": "R3c", "property": "relaxed structure and formation energy", "method": {"name": "r²SCAN", "program": "dft", "known_error": "On oxides and halides in our tests, it missed measured formation enthalpies by 0.07 eV per atom and volumes by 1% on average. Its competing phases and elements may have used any of our builds. Put on one zero, their energies agreed within 0.13 meV per atom in nine of ten, but about one magnetic run in fifty ended in another state."}, "notes": ["A learned potential took the relaxation's first steps, and DFT finished it. No distortion of lower symmetry was looked for, except any that an order of spins or orbitals brings, so the crystal may be unstable against one.", "The hull is built from a list of measured and predicted phases of these elements, in the same method. Most of those were relaxed by a learned potential and then loosely by DFT, which in a few left the potential's cell as it was.", "A label such as B1 counts that element's sites, in the structure's order.", "Our list of phases has no other structure of this formula, so none was compared.", "The gap in r²SCAN is typically 20 to 30% too narrow, by our tests."], "values": {"formation_energy_eV_per_atom": -2.359, "energy_above_hull_meV_per_atom": 0, "cohesive_energy_eV_per_atom": 5.94, "band_gap_eV": 5.47, "gap_is_direct": true, "least_direct_gap_eV": 5.47, "density_g_per_cm3": 3.88, "volume_Å3_per_atom": 9.18, "magnetic_order": "none", "dimensions_of_bonding": 3, "is_polar": true, "nearest_neighbours_Å": {"B–O": 1.37, "Zn–O": 2.01, "Zn–Cl": 2.49}, "neighbours": {"Zn": "4 O (1 at 2.01, 1 at 2.06 and 2 at 2.07 Å) and 1 Cl at 2.49 Å", "B1": "3 O at 1.37 Å", "B2 and B3": "4 O at 1.44 to 1.55 Å", "O1": "3 B at 1.55 Å", "O2, O3, O4 and O5": "2 B at 1.37 to 1.50 Å (115 to 120° apart) and 1 Zn at 2.01 to 2.07 Å", "Cl": "3 Zn at 2.49 Å"}, "shortest_distances_of_other_pairs_Å": {"Zn–Zn": 3.74}, "lowest_mixture_of_other_formulas": [{"formula": "ZnB4O7", "space_group": "Pbca", "share_of_atoms": 0.65, "formation_energy_eV_per_atom": -2.442, "structure_is_from": "the Materials Project"}, {"formula": "Zn4B6O13", "space_group": "I-43m", "share_of_atoms": 0.287, "formation_energy_eV_per_atom": -2.308, "structure_is_from": "the Materials Project"}, {"formula": "ZnCl2", "space_group": "I-42d", "share_of_atoms": 0.062, "formation_energy_eV_per_atom": -1.381, "structure_is_from": "the Materials Project"}], "energy_above_that_mixture_meV_per_atom": -22}, "structure": {"cell": {"a": 8.532, "c": 20.976}, "sites": [["Zn", "18b", 0.041, 0.5198, 0], ["B", "6a", 0, 0, 0.1094], ["B", "18b", 0.0042, 0.5017, 0.2564], ["B", "18b", 0.102, 0.2043, 0.4781], ["O", "6a", 0, 0, 0.4955], ["O", "18b", -0.0005, 0.16, 0.612], ["O", "18b", 0.023, 0.2213, 0.9187], ["O", "18b", 0.0261, 0.4373, 0.6947], ["O", "18b", 0.0704, 0.3755, 0.1371], ["Cl", "6a", 0, 0, 0.2747]], "relaxed_in": "r²SCAN", "before_relaxation": {"source": "a calculated one from the Materials Project", "space_group": "R3c", "cell": {"a": 8.633, "c": 21.243}, "sites": [["Zn", "18b", 0.0425, 0.5207, 0], ["B", "6a", 0, 0, 0.11], ["B", "18b", 0.0046, 0.5017, 0.2565], ["B", "18b", 0.1018, 0.2042, 0.478], ["O", "6a", 0, 0, 0.4948], ["O", "18b", 0.0009, 0.16, 0.6126], ["O", "18b", 0.0226, 0.2229, 0.9192], ["O", "18b", 0.0269, 0.4395, 0.6948], ["O", "18b", 0.0708, 0.3765, 0.1364], ["Cl", "6a", 0, 0, 0.2766]]}}, "notes_on_the_results": {"notes": ["Through its 4 O and 1 Cl, Zn shares corners with 2 Zn (Zn–Cl–Zn 98°) and 8 B. Through its 3 O, B1 shares corners with 3 Zn and 3 B (B–O–B 119°). Through its 4 O, B2 shares corners with 4 Zn and 4 B (B–O–B 115 to 120°). Through its 4 O, B3 shares corners with 3 Zn and 5 B (B–O–B 115 to 120°).", "The formation energy is relative to hcp Zn, α-rhombohedral B, O₂ molecules and Cl₂ molecules.", "The relaxed crystal is itself among the listed phases, one from the Materials Project, and the Materials Project or the COD lists a sample in its space group.", "No moments survive from a start with parallel spins.", "The band gap is direct, at Γ."]}, "run_times": {"relaxation_and_ground_state": ["The learned potential PET-MAD, first guess at the structure, which DFT may not use (48 atoms): 26 s on 4 vCPUs (AMD EPYC).", "r²SCAN single point, 2 runs (48 atoms): 14 s (3×3×3 k-mesh, spin-polarised) and 22 s (108 k-points) on 16 vCPUs (AMD EPYC).", "r²SCAN relaxation (48 atoms, 3×3×3 k-mesh, 6 steps): 27 s on 16 vCPUs (AMD EPYC).", "r²SCAN single point with band energies (48 atoms, 3×3×3 k-mesh, bands at 35 k-points): 28 s on 16 vCPUs (AMD EPYC).", "r²SCAN single point with band energies (48 atoms, 3×3×3 k-mesh, bands at 3 k-points): 30 s on 4 vCPUs (AMD EPYC).", "Together these used 28 vCPU-minutes."]}}